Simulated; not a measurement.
{"formula": "Li3CuFe2O6", "space_group": "C2/m", "property": "orbital make-up of the electronic states", "method": {"name": "r²SCAN+U (U = 3 eV on Cu and 2.5 eV on Fe), with Löwdin's projections of the states", "program": "our DFT code", "known_error": "In our tests on eleven compounds of Cr to Ni, VASP's U, which acts on other orbitals than our DFT code's, gave the d states 1 to 9 points more of the valence edge, in one made the lowest empty state another band's, and moved the d states' centre up by up to 0.4 eV and the anion's p down by up to 0.6 in the five where those were compared, while another choice of orbitals often changes a share by 10 to 60% of itself."}, "notes": ["Our DFT code projects the states on free atoms' orbitals, made orthogonal by Löwdin's method, and our own script averages over energy, so counts and shares are approximate.", "A shell's centre is the mean energy of the middle 80% of its filled states, over all its element's atoms, and its marks are the means around their 10% and 90% points. Its count includes its share of the bonds, so a formally empty shell has one too.", "What a shell has below the lowest energy that is counted, as in the 2s bands of N, O and F, is left out, so its count can be short.", "Energies are from the valence-band top, and states are counted down to −12 eV. A shell may have gaps between its marks, so its centre is a mean and needn't be a level. Weight in a distant band can pull a mark far out, and the centre too.", "The U lowers the filled states of the shell that it acts on and raises the empty ones, so these figures depend on its size.", "The shares of the highest filled and the lowest empty state are means over any states that are degenerate with them. Those within 0.3 eV can differ, since a flatter band nearby can outweigh that state.", "The rest of the states lies in shells that aren't named, such as most elements' outer s, or in no orbital, as between the atoms. Most metals' empty p shells aren't projected on, so their neighbours' counts and shares take in part of that weight.", "The remaining notes are on the crystal's structure and ground state.", "In our tests on ten oxides and oxychlorides of divalent Cu, the gap in r²SCAN with a U missed measured ones by 0.4 eV on average, and was from 1.0 too narrow to 0.4 too wide.", "r²SCAN+U can choose the wrong magnetic order, or give one to a crystal that really has none.", "Where Cu is beyond divalent, the gap and the moments can be false: r²SCAN with a U gave both to LaCuO₃, whose films are paramagnetic metals (Wang et al., arXiv:2504.07369, 2025)."], "structure": {"cell": {"a": 12.82, "b": 2.934, "c": 5.878, "beta": 103.61}, "sites": [["Li", "2a", 0, 0, 0], ["Li", "4i", 0.3382, 0, 0.6674], ["Cu", "2c", 0, 0, 0.5], ["Fe", "4i", 0.3341, 0, 0.1712], ["O", "4i", 0.1617, 0, 0.5902], ["O", "4i", 0.1706, 0, 0.0711], ["O", "4i", 0.4963, 0, 0.2639]], "relaxed_in": "r²SCAN+U (U = 3 eV on Cu and 2.5 eV on Fe)", "starting_structure": "a calculated one from the Materials Project"}, "values": {"filled_shells": {"Cu 3d": {"electrons_per_atom": 9.0, "centre_eV": -4.96, "lower_mark_eV": -6.7, "upper_mark_eV": -2.5}, "Fe 3d": {"electrons_per_atom": 5.7, "centre_eV": -5.77, "lower_mark_eV": -7.2, "upper_mark_eV": -2.0}, "O 2p": {"electrons_per_atom": 5.2, "centre_eV": -2.86, "lower_mark_eV": -5.7, "upper_mark_eV": -0.8}}, "shares_within_0.3_eV_of_the_valence_band_top_percent": {"O 2p": 78, "Fe 3d": 18, "Cu 3d": 1, "the rest": 2}, "shares_within_0.3_eV_of_the_conduction_band_bottom_percent": {"O 2p": 45, "Cu 3d": 44, "Fe 3d": 6, "the rest": 5}, "shares_of_the_highest_filled_state_percent": {"O 2p": 79, "Fe 3d": 19, "Cu 3d": 1, "the rest": 1}, "shares_of_the_lowest_empty_state_percent": {"Cu 3d": 50, "O 2p": 36, "Fe 3d": 8, "the rest": 6}}, "ground_state": {"method": "r²SCAN+U", "program": "our DFT code", "energy_above_hull_meV_per_atom": 24, "magnetic_order": "antiferromagnetic"}, "run_times": {"this_property": ["Our DFT code, r²SCAN+U single point with density of states (24 atoms, 150 k-points, 950-point k-mesh for the density of states, spin-polarised): 3.9 min on 16 vCPUs (Intel Xeon)."]}}